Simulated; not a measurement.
{"formula": "LiBa4U3O12", "space_group": "Im-3m", "property": "magnetic ordering temperature, exchange couplings and magnons", "method": {"name": "r²SCAN+U (U = 1 eV on uranium) fit to collinear orders' energies, with a classical Monte Carlo", "program": "The DFT code and UppASD 6.0.2", "known_error": "Our tests had too few crystals with such spins to give its error."}, "notes": ["The couplings are from the energies of collinear orders, with the relaxed crystal held. 11 runs were made, in cells of up to 40 atoms. The k-meshes have 18 to 27 points.", "The Curie–Weiss temperature is much rougher than an ordering temperature, and can have the wrong sign where couplings compete.", "With the same couplings, quantum spins S would have mean-field and Curie–Weiss temperatures (S + 1)/S times as large as these classical ones.", "With a U the couplings and magnons may still be too strong. Classical spins order too low, which can hide that in the temperature.", "The remaining notes are on the crystal's structure and ground state.", "The ground state's moments on uranium are the spins alone, without the orbital moments that spin–orbit coupling brings. The real moments on uranium, and their order, may be quite different, or they may vanish.", "In our tests on UO₂, CeO₂ and CeF₃, the gap in r²SCAN+U was about 1 to 3 eV too narrow (against the measured gaps in Chen and Kaltsoyannis, J. Phys. Chem. C 126, 11426, 2022; Lukens et al., Chemical Science, 2023; and Itoh et al., Journal of Luminescence, 2009).", "With spin–orbit coupling a gap in r²SCAN+U is usually too narrow, so it needn't be nearer the real one than the gap without.", "r²SCAN+U can choose the wrong magnetic order, or give one to a crystal that really has none."], "caution": "The crystal's structure or ground state is in some doubt; see the notes after the results.", "structure": {"cell": {"a": 8.721}, "sites": [["Li", "2a", 0, 0, 0], ["Ba", "8c", 0.25, 0.25, 0.25], ["U", "6b", 0, 0.5, 0.5], ["O", "12d", 0.25, 0, 0.5], ["O", "12e", 0.2665, 0, 0]], "relaxed_in": "r²SCAN+U (U = 1 eV on uranium)", "starting_structure": "a calculated one from the Alexandria database"}, "values": {"neel_temperature_K": null}, "ground_state": {"method": "r²SCAN+U", "program": "dft", "energy_above_hull_meV_per_atom": 8, "magnetic_order": "antiferromagnetic"}, "notes_on_the_results": {"notes": ["Because of the f moments of U, none of the figures below is given as a value.", "They are fitted to E = −Σ J e·e over pairs of unit vectors, so a positive J favours parallel spins. There are 5 couplings, out to 8.7 Å, which take in those of longer bonds. Of the couplings, 1 is too small to tell from none, and taken as none. The fit misses the energies by 0.00 meV per spin, where those energies span 5.8 meV per spin. The spins are U 1.0 μB, by the orders' net moments. Spin–orbit coupling is left out, and the functional describes the f moments of U badly, so what follows may be far from the truth.", "The chief couplings in meV, each with the first atom's number of such neighbours and how their spins lie: U–U −1.40 (4 at 4.36 Å, opposed), −0.02 (8 at 6.17 Å, parallel), −0.03 (8 at 7.55 Å, opposed), −0.02 (4 at 8.72 Å, parallel).", "All of one atom's couplings add up to: U +5.54 meV. In such a sum each counts as positive where it favours this order. In the model, parallel spins lie 5.8 meV per spin above this order, with the structure held.", "In the model this order is stable against every small turn, so no spiral, canting or other order lies lower.", "In a classical Monte Carlo (UppASD) it orders at 14 K, against 21 K in mean field. The Curie–Weiss temperature is −24 K for these classical spins.", "Magnons, by UppASD's linear spin-wave theory without anisotropy: their band is 11 meV wide, and long waves travel at 4.3 km/s.", "The remaining notes are on the crystal's structure and ground state.", "The crystal lies 8 meV per atom above another structure of this formula, one built by analogy with a form of LiBa₄Ta₃O₁₂, in space group P6_3mc.", "One compound that might be among its lowest competing phases, Ba₁₇U₁₁O₄₂ (from the Materials Project, space group P-1, with 70 atoms in its primitive cell), went uncalculated, so the energy above the hull may be too low.", "The ground state's band edges weren't searched for again with spin–orbit coupling, so its gap with that may be too wide."]}, "run_times": {"this_property": ["r²SCAN+U single point, 4 runs (3×3×3 k-mesh, spin-polarised): from 30 s (20 atoms) to 99 s (40 atoms) on 4 vCPUs (Intel Xeon), summing to 3.8 min.", "r²SCAN+U single point, 7 runs (40 atoms, spin-polarised): from 45 s (3×3×3 k-mesh) to 95 s (18 k-points) on 16 vCPUs (Intel Xeon), summing to 8.1 min.", "UppASD, classical Heisenberg Monte Carlo temperature scan with the model's ground state and spin waves (6 spins and 72 couplings per cell, supercells of some thousands of spins): 16 s on 16 vCPUs (Intel Xeon).", "Together these used 2.5 vCPU-hours."]}}